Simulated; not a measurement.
{"material": "amorphous In₅₅Sn₄₅ oxide", "family": "amorphous oxide semiconductors", "design": {"base": "Sn", "second": "In", "second_percent": 55, "third": null, "third_percent": 0, "fourth": null, "fourth_percent": 0}, "nominal_atomic_percent": {"In": 20.18, "O": 63.3, "Sn": 16.51}, "method": "One cell of this glass, which learned potentials quenched from the melt and DFT then relaxed. One cell's values scatter about the glass's. Springs kept the hot anions from pairing. So fast a quench leaves more disorder than a real glass has, and the composition may really crystallise or unmix. VASP then calculated the cells in r²SCAN+rVV10 at one k-point, without spin. A cell counts as relaxed if no force is over 0.15 eV/Å. A learned potential proposes how the ions follow a strain or a field, and directions in which it slides are pinned. That can leave one cell's modulus a fifth too high. The moduli are Voigt's averages, an upper bound. Neighbours are counted within 1.32 times the cation's usual distance to its three nearest anions, and their means are over the cations. The mean bond length averages each kind of bond's median. The formation energy is from the elements' crystals and molecules, whose runs had their own cutoff and k-meshes, with no correction. The electrons' responses are plain r²SCAN's. The spectrum is of independent electrons on a finer mesh, with the empty bands raised by HSE06's shift. Tauc's line is fitted where α is 30,000 to 200,000 per cm, and no gap is given where it ends well below the cells' lowest transitions. The index is at 633 nm, from ε∞ in a finite field, with that spectrum's dispersion.", "check_against_measurements": {"summary": "Against measurements on dense films and bulk glasses of oxides and oxynitrides, this method's mean error, and its root-mean-square error in a change, were: density 1% low and 5% (45 cases); Young's modulus 18% low and 21% (29 cases); index 1% high and 3% (34 cases); dielectric constant κ 3% low and 37% (76 cases); Tauc gap 13% low and 23% (31 cases, and 1 with no value). Over amorphous materials of all sorts, they were 1% high and 2% for 50 bond lengths, and 1% high and 13% for 53 coordination numbers. No formation energy or thermal conductivity was compared.", "properties": {"density": {"bar": "met", "least_change_taken_as_resolved": "12%"}, "Young's modulus": {"bar": "missed, with an error in a change of 21% (23% among films), against a bar of 11% and 64% for predicting no change", "least_change_taken_as_resolved": "26%"}, "refractive index": {"bar": "missed, with an error in a change of 4.1% among films, against a bar of 3.5% and 19% for predicting no change", "least_change_taken_as_resolved": "7%"}, "dielectric constant κ": {"bar": "missed, with an error in a change of 37% (45% among films), against a bar of 15% and 90% for predicting no change", "least_change_taken_as_resolved": "57%"}, "mean bond length": {"bar": "missed, with an error in a change of 2.7% among films, against a bar of 2% and 22% for predicting no change", "least_change_taken_as_resolved": "4%"}, "mean coordination number": {"bar": "missed, with an error in a change of 13% (15% among films), against a bar of 10% and 69% for predicting no change", "least_change_taken_as_resolved": "17%"}}}, "atoms_in_the_cell": {"In": 20, "O": 62, "Sn": 16}, "density_g_per_cm3": 6.424, "youngs_modulus_gpa": 107.319, "mean_coordination": 5.639, "mean_bond_length_angstrom": 2.101, "formation_energy_ev_per_atom": -1.756, "static_dielectric_constant": 14.805, "bulk_modulus_gpa": 104.345, "shear_modulus_gpa": 40.389, "hse06_gap_between_levels_at_gamma_ev": 2.277, "failures": [], "structure_from_the_learned_potential": {"cubic_cell_side_angstrom": 11.037, "positions_angstrom": {"In": [[6.407, 8.515, 3.738], [0.957, 9.62, 8.109], [3.735, 2.093, 3.211], [6.785, 3.935, 0.007], [6.491, 0.252, 5.479], [0.897, 5.412, 2.913], [6.683, 5.746, 7.69], [5.606, 10.239, 8.714], [6.232, 0.579, 1.832], [0.867, 2.888, 4.902], [9.353, 6.234, 1.122], [0.501, 8.363, 5.016], [0.001, 2.646, 8.206], [3.638, 5.303, 5.448], [2.643, 4.079, 8.634], [8.457, 8.342, 9.914], [6.289, 2.393, 8.094], [6.063, 3.455, 4.555], [3.576, 1.764, 10.705], [2.936, 9.813, 11.018]], "O": [[8.887, 2.334, 7.985], [10.787, 0.769, 8.995], [7.383, 9.967, 2.378], [9.918, 7.398, 5.784], [5.586, 4.921, 6.008], [9.092, 10.287, 10.231], [10.53, 1.86, 6.071], [10.169, 7.122, 10.463], [3.892, 11.029, 9.714], [7.269, 2.223, 1.252], [5.796, 1.344, 3.767], [4.74, 3.979, 3.033], [1.233, 7.362, 3.468], [4.353, 8.675, 7.764], [5.065, 8.187, 2.187], [7.945, 7.482, 8.045], [9.867, 6.254, 3.088], [7.755, 7.434, 0.647], [6.452, 9.137, 10.246], [8.24, 4.92, 6.521], [10.945, 3.355, 2.72], [4.788, 3.349, 0.035], [7.091, 2.237, 6.055], [1.733, 8.363, 6.606], [4.139, 2.591, 8.478], [0.394, 5.056, 0.758], [1.671, 7.597, 9.084], [1.411, 0.824, 1.067], [2.59, 9.591, 4.176], [4.001, 2.638, 5.336], [4.202, 0.72, 1.477], [2.605, 3.273, 1.657], [0.492, 4.633, 8.731], [6.906, 4.108, 9.0], [8.576, 4.383, 0.948], [1.897, 1.322, 3.856], [2.493, 10.794, 6.901], [7.444, 7.263, 5.01], [10.894, 10.178, 4.252], [1.801, 2.795, 7.048], [3.888, 7.329, 4.8], [1.063, 9.898, 10.144], [8.078, 3.951, 3.953], [5.185, 0.622, 7.107], [10.482, 10.274, 1.771], [5.532, 6.54, 9.293], [9.938, 9.709, 7.536], [10.378, 4.396, 5.261], [10.073, 1.999, 0.529], [1.724, 2.63, 10.089], [3.881, 8.016, 10.729], [7.412, 10.219, 7.34], [2.046, 4.524, 4.41], [3.273, 5.69, 7.477], [8.102, 9.894, 4.883], [8.905, 1.389, 3.564], [6.963, 0.862, 9.302], [2.185, 9.251, 1.749], [2.849, 6.148, 2.019], [5.726, 5.642, 0.917], [2.848, 5.459, 10.264], [5.277, 9.65, 5.077]], "Sn": [[5.766, 7.527, 0.229], [8.801, 0.304, 8.484], [8.958, 5.821, 4.833], [3.39, 1.528, 6.881], [3.634, 7.087, 8.898], [3.966, 4.741, 1.239], [0.808, 2.93, 0.875], [9.146, 10.512, 3.257], [8.93, 2.887, 2.248], [10.779, 0.111, 10.986], [8.484, 8.633, 6.499], [3.518, 9.134, 5.965], [3.134, 7.906, 2.968], [1.318, 10.707, 2.871], [0.81, 6.09, 10.062], [8.945, 3.066, 5.984]]}}, "structure_relaxed_by_dft": {"cubic_cell_side_angstrom": 11.027, "positions_angstrom": {"In": [[6.386, 8.461, 3.729], [0.992, 9.591, 8.118], [3.728, 2.074, 3.174], [6.778, 3.924, 0.015], [6.486, 0.254, 5.429], [0.896, 5.405, 2.922], [6.666, 5.742, 7.683], [5.604, 10.226, 8.688], [6.216, 0.534, 1.774], [0.875, 2.877, 4.893], [9.335, 6.238, 1.149], [0.476, 8.337, 5.056], [10.997, 2.663, 8.182], [3.635, 5.318, 5.434], [2.623, 4.089, 8.609], [8.447, 8.338, 9.922], [6.305, 2.4, 8.062], [6.047, 3.448, 4.534], [3.613, 1.775, 10.597], [2.985, 9.881, 0.046]], "O": [[8.842, 2.328, 7.938], [10.744, 0.82, 9.027], [7.374, 9.948, 2.411], [9.906, 7.362, 5.838], [5.571, 4.897, 6.012], [9.082, 10.28, 10.244], [10.516, 1.835, 6.053], [10.154, 7.121, 10.471], [3.868, 11.014, 9.629], [7.268, 2.194, 1.242], [5.763, 1.316, 3.701], [4.734, 3.982, 3.018], [1.253, 7.341, 3.527], [4.355, 8.663, 7.744], [5.044, 8.202, 2.167], [7.93, 7.472, 8.054], [9.86, 6.269, 3.116], [7.738, 7.435, 0.673], [6.446, 9.163, 10.259], [8.222, 4.884, 6.519], [10.938, 3.344, 2.73], [4.792, 3.335, 0.059], [7.073, 2.222, 6.006], [1.768, 8.341, 6.597], [4.142, 2.609, 8.454], [0.389, 5.046, 0.765], [1.647, 7.589, 9.072], [1.403, 0.826, 1.096], [2.657, 9.619, 4.145], [3.993, 2.614, 5.303], [4.178, 0.646, 1.384], [2.601, 3.282, 1.684], [0.471, 4.643, 8.719], [6.881, 4.116, 9.001], [8.562, 4.388, 0.958], [1.893, 1.315, 3.849], [2.49, 10.787, 6.869], [7.447, 7.249, 5.015], [10.895, 10.154, 4.265], [1.791, 2.783, 7.043], [3.925, 7.328, 4.77], [1.11, 9.933, 10.14], [8.076, 3.938, 3.941], [5.191, 0.621, 7.073], [10.453, 10.271, 1.781], [5.527, 6.558, 9.287], [9.953, 9.701, 7.55], [10.382, 4.384, 5.266], [10.062, 1.996, 0.55], [1.731, 2.632, 10.084], [3.869, 8.051, 10.711], [7.414, 10.209, 7.358], [2.045, 4.527, 4.421], [3.278, 5.701, 7.468], [8.124, 9.885, 4.908], [8.901, 1.389, 3.579], [6.943, 0.878, 9.311], [2.128, 9.215, 1.741], [2.824, 6.151, 2.004], [5.714, 5.65, 0.915], [2.842, 5.453, 10.257], [5.316, 9.614, 5.092]], "Sn": [[5.752, 7.534, 0.221], [8.785, 0.312, 8.502], [8.955, 5.807, 4.855], [3.393, 1.527, 6.861], [3.623, 7.1, 8.896], [3.955, 4.746, 1.236], [0.82, 2.918, 0.886], [9.14, 10.5, 3.278], [8.927, 2.869, 2.233], [10.776, 0.111, 10.986], [8.485, 8.632, 6.521], [3.533, 9.136, 5.943], [3.125, 7.905, 2.954], [1.314, 10.683, 2.885], [0.798, 6.089, 10.064], [8.93, 3.04, 5.923]]}}, "run_times": ["melt and quench on the learned potential PET-MAD-S 1.6, 6 runs (98 to 101 atoms): 7,139 to 14,833 s each on 4 vCPUs (Intel Xeon).", "r²SCAN+rVV10 relaxation in VASP, 6 runs (98 to 101 atoms): 444 to 2,503 s each on 16 vCPUs (AMD EPYC, Intel Xeon).", "r²SCAN response to a field in VASP, 4 runs (98 to 101 atoms): 1,513 to 1,940 s each on 16 vCPUs (AMD EPYC, Intel Xeon).", "r²SCAN+rVV10 force constants in VASP, 4 runs (98 to 101 atoms): 874 to 1,874 s each on 16 vCPUs (AMD EPYC, Intel Xeon).", "r²SCAN+rVV10 elastic constants in VASP, 6 runs (98 to 101 atoms): 1,418 to 2,085 s each on 16 vCPUs (AMD EPYC, Intel Xeon).", "HSE06 levels in VASP, 4 runs (98 to 101 atoms): 258 to 324 s each on 16 vCPUs (AMD EPYC, Intel Xeon).", "r²SCAN optical spectrum in VASP, 4 runs (98 to 101 atoms): 1,224 to 2,205 s each on 16 vCPUs (AMD EPYC, Intel Xeon)."]}